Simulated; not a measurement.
{"formula": "Fe2Pd3", "space_group": "Cmcm", "property": "orbital make-up of the electronic states", "method": {"name": "r²SCAN, with Löwdin's projections of the states", "program": "our DFT code", "known_error": "In our tests on 61 crystals, our DFT code and VASP agreed within 0.05 eV on a centre and 1 point on a share nine times in ten, but another choice of orbitals often changes a share by 10 to 60% of itself, and typically moves a centre by 0.1 eV, or by 0.3 for an early metal's d and 0.7 for a metal's p."}, "notes": ["Our DFT code projects the states on free atoms' orbitals, made orthogonal by Löwdin's method, and our own script averages over energy, so counts and shares are approximate.", "A shell's centre is the mean energy of the middle 80% of its filled states, over all its element's atoms, and its marks are the means around their 10% and 90% points. Its count includes its share of the bonds, so a formally empty shell has one too.", "Energies are from the Fermi level, and states are counted down to −12 eV. A shell may have gaps between its marks, so its centre is a mean and needn't be a level. Weight in a distant band can pull a mark far out, and the centre too.", "Densities of states are of both spins, and are converged to about 5%, except beside narrow peaks and in dips. Those at the Fermi level are averaged over about 0.1 eV, so beside a steep edge they take in its tail.", "The rest of the states lies in shells that aren't named, such as most elements' outer s, or in no orbital, as between the atoms. Most metals' empty p shells aren't projected on, so their neighbours' counts and shares take in part of that weight.", "The remaining notes are on the crystal's structure and ground state.", "r²SCAN puts the magnetic metals Cr, Fe and Co too low in energy beside many of their compounds, so one that has been made can seem unstable, most of all where that element is among its competing phases.", "r²SCAN can give a metal moments that are too large, or that the real one lacks, and can choose the wrong order."], "structure": {"cell": {"a": 14.095, "b": 4.524, "c": 4.443}, "sites": [["Fe", "8g", 0.1031, 0.2101, 0.25], ["Pd", "4c", 0, 0.7051, 0.25], ["Pd", "8g", 0.1937, 0.7061, 0.25]], "relaxed_in": "r²SCAN", "starting_structure": "a calculated one from the Alexandria database"}, "values": {"filled_shells": {"Fe 3d": {"electrons_per_atom": 6.4, "centre_eV": -3.8, "lower_mark_eV": -5.5, "upper_mark_eV": -1.1}, "Pd 4d": {"electrons_per_atom": 9.4, "centre_eV": -3.33, "lower_mark_eV": -5.3, "upper_mark_eV": -1.4}}, "states_at_the_fermi_level_per_eV_per_atom": 0.52, "mean_states_per_eV_per_atom_in_ranges_from_the_fermi_level": {"−1.5 to 0 eV": 0.76, "−0.3 to 0 eV": 0.55, "0 to 0.3 eV": 0.63, "0 to 1.5 eV": 1.04}, "shares_at_the_fermi_level_percent": {"Fe 3d": 48, "Pd 4d": 24, "the rest": 28}, "states_at_the_fermi_level_per_eV_per_atom_of_its_element": {"Fe 3d": 0.63, "Pd 4d": 0.21}}, "ground_state": {"method": "r²SCAN", "program": "our DFT code", "energy_above_hull_meV_per_atom": 32, "magnetic_order": "ferromagnetic"}, "repeats": [{"of": "the analysis of the shells", "report": ["Our own script projected VASP's r²SCAN states of our DFT code's structure on free atoms' orbitals, made orthogonal by Löwdin's method, so counts and shares are approximate.", "Filled states per atom, of the shells that this analysis covers, with their centre, and in brackets their mean energies around the 10% and the 90% mark: Fe 3d, 6.4 electrons at −3.80 eV (−5.55 to −1.10); Pd 4d, 9.3 electrons at −3.32 eV (−5.34 to −1.44).", "Energies are from the Fermi level, and states are counted down to −12 eV. A shell may have gaps between its marks, and a little weight in a distant band can pull either one far out."]}, {"of": "the analysis of the Fermi level", "report": ["Our own script projected VASP's r²SCAN states of our DFT code's structure on free atoms' orbitals, made orthogonal by Löwdin's method, so counts and shares are approximate.", "States at the Fermi level, per eV and per atom of each element: Fe 3d 0.617 and Pd 4d 0.210. So the states there are 48% Fe 3d, 24% Pd 4d and 28% in other orbitals.", "All the states, of both spins, per eV and atom: 0.517 at the Fermi level. Below it they average 0.551 over 0.3 eV and 0.764 over 1.5 eV, and above it 0.629 and 1.041.", "Within 1.5 eV of the Fermi level, and averaged over about 0.1 eV, that density is highest (1.70) at −1.35 eV. It is lowest (0.37) at −0.95 eV."]}], "notes_on_the_results": {"notes": ["Within 1.5 eV of the Fermi level the density of states, per eV and atom and averaged over about 0.1 eV, is highest (1.71) at −1.35 eV. Within 1.5 eV of the Fermi level it is lowest (0.37) at −0.95 eV."]}, "run_times": {"this_property": ["Our DFT code, r²SCAN single point with density of states (10 atoms, 8×8×8 k-mesh, 15×15×15 k-mesh for the density of states, spin-polarised): 80 s on 16 vCPUs (AMD EPYC)."]}}